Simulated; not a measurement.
{"formula": "UHTeI", "space_group": "R3m", "property": "magnetic ground state among collinear orders", "method": {"name": "r²SCAN+rVV10", "program": "dft", "known_error": "On compounds of Ce, Yb and the actinides in our tests, it told rightly whether a magnet has a net moment or is an antiferromagnet in 29 of 41, and gave moments to 30 of 43 that have no magnetic order. Its competing phases and elements may have used any of our builds. Put on one zero, their energies agreed within 0.13 meV per atom in nine of ten, but about one magnetic run in fifty ended in another state."}, "notes": ["The moments are spins alone, and a site's is that within a sphere whose radius is about 0.4 of its atom's shortest bond.", "The values with spin–orbit coupling rest on a further run, with no atom moved and the spins started along c. All the others leave it out. A small change in an actinide's spin doesn't show that the coupling matters little.", "A partly filled 5f shell has several states in r²SCAN, and a calculation can end in one that is up to 0.1 eV per atom above the lowest, with another gap and another ranking of the magnetic orders. In our tests, r²SCAN's volumes for metals with moments on uranium ran from 4% too small to 7% too large.", "The moments on uranium are the spins alone, without the orbital moment, which opposes the spin and is usually as large or larger. The real moments on uranium, and their order, may be quite different, and in many such metals they vanish.", "DFT can miss strong correlation in the 5f bands of uranium, so the real states at the Fermi level may be quite different.", "r²SCAN+rVV10 can give a metal moments that are too large, or that the real one lacks, and can choose the wrong order."], "caution": "Some of these results are doubtful; see the notes after them.", "values": {"magnetic_order": "antiferromagnetic", "kind_of_order_is_decided_in_this_method": false, "net_moment_μB_per_formula_unit": 0.0, "site_moments_μB": {"U": [1.81, -1.81], "Te": [0.16, -0.16], "I": [0.06, -0.06]}, "with_spin_orbit": {"sizes_of_spin_moments_μB": {"U": 1.67, "Te": 0.14}}, "without_it_on_the_same_k_points": {"sizes_of_spin_moments_μB": {"U": 1.81, "Te": 0.16}}, "list_of_orders": [{"order": "the ground state's order (spins opposed in none of the U–U pairs at 3.98 Å, none at 6.90 Å and all at 7.93 Å)", "energy_meV_per_magnetic_atom": -0.4}, {"order": "spins opposed in none of the U–U pairs at 3.98 Å, none at 6.90 Å and half at 7.93 Å", "energy_meV_per_magnetic_atom": -0.2}, {"order": "parallel spins", "energy_meV_per_magnetic_atom": 0}, {"order": "spins opposed in 1/3 of the U–U pairs at 3.98 Å, 2/3 at 6.90 Å and 1/6 at 7.93 Å", "energy_meV_per_magnetic_atom": 78}]}, "structure": {"cell": {"a": 3.982, "c": 22.753}, "sites": [["U", "3a", 0, 0, 0], ["H", "3a", 0, 0, 0.3299], ["Te", "3a", 0, 0, 0.7556], ["I", "3a", 0, 0, 0.5709]], "relaxed_in": "r²SCAN+rVV10", "starting_structure": "a calculated one from the Alexandria database"}, "ground_state": {"method": "r²SCAN+rVV10", "program": "dft", "energy_above_hull_meV_per_atom": 6}, "notes_on_the_results": {"notes": ["By their coarse meshes of k-points, the list's energies can be several meV off.", "The magnetic order is undecided, since the lowest states are too close to rank with confidence. One of them has a net moment of 2.0 μB per formula unit, and the values are for another. Spins are parallel out to 6.90 Å, and opposed in all of the U–U pairs at 7.93 Å and in none at 7.96 Å. The spins form alternating (001) layers, 7.6 Å apart.", "This is the lowest state found from eight collinear starts. The list's distances and energies, per U, are from rougher runs with fewer k-points, on the structure relaxed from parallel spins. With the two compared states relaxed and with the full k-points, this state lies 0.4 meV per U below parallel spins. The list leaves out further states, from +97 up.", "The ground state's bands, in r²SCAN+rVV10, touch or overlap only slightly, and that functional can close a real gap.", "Spin–orbit coupling takes the ground state's density of states at the Fermi level from 0.08 to 0.06 per eV per atom."]}}